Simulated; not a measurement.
{"formula": "NdBi(PO4)2", "space_group": "I-4m2", "property": "effective masses", "method": {"name": "r²SCAN without spin–orbit coupling or phonons, as the bare bands' conductivity masses, averaged over each edge's carriers at 300 K", "program": "Our DFT code and BoltzTraP2 26.3.1 (and our DFT code for the ground state's spin–orbit coupling)", "known_error": "Without spin–orbit coupling, masses in compounds of Tl, Pb, Bi, Po or At can be far off, and in our tests on two lead chalcogenides were about four times the measured ones or more."}, "notes": ["A carrier's mass is the harmonic mean over directions.", "The distance to the next band is the least at one k-point, among the states within 0.1 eV of the edge.", "Spin–orbit coupling on its heavy atoms can change the masses markedly.", "Real 4f levels, which are left out, can lie within the gap, and then take the place of a band edge.", "Coordinates of k are in the reciprocal axes of the conventional cell.", "The remaining notes are on the crystal's structure and ground state.", "Nd is calculated as trivalent, with its 4f electrons held in the core, so their moment and levels are left out. Its PAW file is pslibrary's, regenerated with an added f projector that was set by agreement with VASP.", "The gap in r²SCAN is usually too narrow, but the 4f levels that are left out, above all Pr's and Tb's, can really lie inside a wide gap, and make the real one narrower still.", "With spin–orbit coupling a gap in r²SCAN is usually too narrow, so it needn't be nearer the real one than the gap without."], "values": {"electron_mass_mₑ": 1.4, "electron_masses_by_direction_mₑ": null, "electron_density_of_states_mass_mₑ": 5.1, "effective_density_of_conduction_states_at_300_K_per_cm3": 2.9e+20, "conduction_bottom_at": "zone-boundary point k = (0.5, 0.5, 0)", "distance_to_the_next_conduction_band_eV": 0.26, "hole_mass_mₑ": 1.3, "hole_masses_by_direction_mₑ": null, "hole_density_of_states_mass_mₑ": 3.4, "effective_density_of_valence_states_at_300_K_per_cm3": 1.6e+20, "valence_top_at": "zone-boundary point k = (0.5, 0.5, 0)", "distance_to_the_next_valence_band_eV": 0.28}, "structure": {"cell": {"a": 7.117, "c": 6.208}, "sites": [["Nd", "2a", 0, 0, 0], ["Bi", "2c", 0, 0.5, 0.25], ["P", "2b", 0, 0, 0.5], ["P", "2d", 0, 0.5, 0.75], ["O", "8i", 0.1703, 0, 0.6544], ["O", "8i", 0.329, 0, 0.0968]], "relaxed_in": "r²SCAN", "starting_structure": "a calculated one, made by putting other elements into a structure from the Materials Project or the Crystallography Open Database and relaxing it with the learned potential PET-OMat"}, "ground_state": {"method": "r²SCAN", "program": "Our DFT code, and our DFT code for spin–orbit coupling", "energy_above_hull_meV_per_atom": 24, "magnetic_order_without_4f_moments": "none"}, "notes_on_the_results": {"notes": ["The remaining notes are on the crystal's structure and ground state.", "The earlier builds can't add it with PAW files that hold 4f electrons in the core. The two runs' gaps are 4.05 eV with the coupling and 5.34 eV without it, and the gap that is given adds that change to the ground state's own."]}, "run_times": {"this_property": ["Our DFT code, r²SCAN single point with band energies (12 atoms, 4×4×4 k-mesh, bands at 40 k-points): 21 s on 4 vCPUs (Intel Xeon).", "Our DFT code, r²SCAN single point with band energies, 4 runs (12 atoms, 4×4×4 k-mesh): from 9 s (bands at 209 k-points) to 27 s (bands at 320 k-points) on 16 vCPUs, summing to 70 s.", "BoltzTraP2, band interpolation and Boltzmann transport (12 atoms, 5 bands, 486 irreducible k-points): 7 s on 4 vCPUs (AMD EPYC).", "Together these used 21 vCPU-minutes."]}}